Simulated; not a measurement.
{"formula": "YNi2Ga", "space_group": "Pmma", "property": "optical response and colour of a metal", "method": {"name": "r²SCAN", "program": "dft", "known_error": "In our tests on 21 metals, its reflectance near 633 nm missed the measured one by 4 percentage points in the median, but by 19 to 28 in copper, TiN and AuAl₂, and in an earlier test by 38 in VN."}, "notes": ["The spectrum is that of independent particles, without local fields or spin–orbit coupling. The free electrons' damping isn't calculated, but taken as 0.1 eV. The transitions between bands are smeared by 0.1 eV, and their lifetimes, which would smooth peaks and dips, are left out.", "A reflectance is a flat surface's at normal incidence, and the colour is that of its mirror reflection in daylight. They and ε are means over polarisations. The film is free-standing and has that mean ε, and the sunlight is AM1.5G. The sphere is far smaller than the wavelength, and a value for a range is a mean over photon energy.", "The lowest plasmon is taken as the first energy at which ε₁ rises through zero with an ε₂ under 2, or under 5 if that zero is sharp. The strongest peak of energy loss can lie far higher. Over 8 eV ε₁ often grazes zero, so the plasmon can be many eV wide, and another zero could have counted. Its energy hasn't been tested against measurement."], "values": {"unscreened_plasma_energy_of_free_electrons_eV": 4.25, "least_unscreened_plasma_energy_over_polarisations_eV": 3.78, "polarisation_of_plasmon_and_onset": "along b", "lowest_plasmon_eV": 13.78, "interband_onset_eV": null, "reflectance_percent": {"450 nm": 52, "550 nm": 55, "633 nm": 60, "650 nm": 62}, "permittivity_at_633_nm": {"ε1": -7.1, "ε2": 16}, "interband_ε2": {"0.5 eV": 78, "0.75 eV": 57, "1 eV": 45, "1.25 eV": 31, "1.5 eV": 26, "2 eV": 15, "3 eV": 12, "5 eV": 7.5}, "plasmonic_quality_−ε1/ε2_at_633_nm": 0.45, "colour_CIELAB": {"L*": 80, "a*": 2, "b*": 3, "C*": 4}, "sunlight_absorbed_by_an_opaque_piece_percent": 36, "daylight_through_a_10_nm_film_percent": 29, "width_of_hyperbolic_range_eV": 0.0, "absorption_of_a_small_sphere_in_water_um2_per_um3": {"400 to 700 nm": 19, "700 to 1350 nm": 4.6}, "mean_interband_ε2_from_800_to_2500_nm": 46}, "structure": {"cell": {"a": 5, "b": 3.938, "c": 6.512}, "sites": [["Y", "2e", 0.25, 0, 0.294], ["Ni", "2b", 0, 0.5, 0], ["Ni", "2e", 0.25, 0, 0.8728], ["Ga", "2f", 0.25, 0.5, 0.6661]], "relaxed_in": "r²SCAN", "starting_structure": "a calculated one from the Alexandria database"}, "ground_state": {"method": "r²SCAN", "program": "dft", "energy_above_hull_meV_per_atom": 10, "magnetic_order": "none"}, "notes_on_the_results": {"notes": ["The free electrons' plasma energy is 4.25 eV (4.2 along a, 4.7 along b and 3.8 along c). The plasmon is given for light polarised along b, where the crystal conducts best. That polarisation's ε₁ first rises through zero at 6.67 eV, but with an ε₂ of 4.1 that is too damped to count as a plasmon. With such a loss a zero counts only if its width is under a fifth of its energy, and this one's width is 5.30 eV. The lowest zero that is sharp, or has little loss, is the plasmon at 13.78 eV.", "For light polarised along b, the ε₂ of the transitions between bands is already over 1 at 0.3 eV, the lowest energy that is looked at, so no onset is given. A clear window, in which it stays under 1 just above the plasmon, is looked for only where the plasmon lies under 5 eV.", "At 633 nm, depending on the polarisation, it reflects 64% along a, 61% along b and 56% along c, a contrast of 8 points.", "The absorption of a small sphere of it in water has no strong, clear peak between 0.5 and 5 eV, but rises to 71 μm² per μm³ by 5 eV. The sphere's plasmon needs ε₁ near −3.5 and a small ε₂.", "From 2.34 eV to 2.86 eV, ε₁ is negative for one polarisation and positive for another, and that is the widest of several such stretches. But to count as hyperbolic it has to be larger in size than ε₂ in both, and no such range is 0.05 eV wide. Within that stretch it comes nearest at 2.76 eV, where ε is −5.2 + 10i along a, −4.2 + 11i along b and 1.0 + 15i along c."]}, "run_times": {"this_property": ["r²SCAN single point with independent-particle optics (8 atoms, 480 k-points, 240-point k-mesh for the optics, 131 bands, k·p interpolation between the k-points): 66 s on 4 vCPUs (AMD EPYC)."]}}